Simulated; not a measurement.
{"formula": "RbLiZnTe2", "space_group": "I-4m2", "property": "effective masses", "method": {"name": "r²SCAN+rVV10 without spin–orbit coupling or phonons, as the bare bands' conductivity masses, averaged over each edge's carriers at 300 K", "program": "The DFT code and BoltzTraP2 26.3.1", "known_error": "In our tests against HSE06 with spin–orbit coupling, r²SCAN's mean masses were 8% off for the electrons of 12 semiconductors and 13% off for the holes of nine, which were mostly too light."}, "notes": ["A carrier's mass is the harmonic mean over directions.", "The distance to the next band is the least at one k-point, among the states within 0.1 eV of the edge.", "Spin–orbit coupling on its heavy atoms can change the masses markedly.", "Coordinates of k are in the reciprocal axes of the conventional cell.", "The remaining notes are on the crystal's structure and ground state.", "The gap in r²SCAN+rVV10 is typically 20 to 30% too narrow, by our tests.", "With spin–orbit coupling a gap in r²SCAN+rVV10 is usually too narrow, so it needn't be nearer the real one than the gap without."], "values": {"electron_mass_mₑ": 0.22, "electron_masses_by_direction_mₑ": {"in the ab plane": 0.2, "along c": 0.25}, "electron_density_of_states_mass_mₑ": 0.21, "effective_density_of_conduction_states_at_300_K_per_cm3": 2.4e+18, "conduction_bottom_at": "Γ", "distance_to_the_next_conduction_band_eV": 1.07, "hole_mass_mₑ": 0.95, "hole_masses_by_direction_mₑ": {"in the ab plane": 0.69, "along c": 3.9}, "hole_density_of_states_mass_mₑ": 7.5, "effective_density_of_valence_states_at_300_K_per_cm3": 5.1e+20, "valence_top_at": "near k = (0.18, 0, 1)", "distance_to_the_next_valence_band_eV": 0.0}, "structure": {"cell": {"a": 4.4, "c": 15.03}, "sites": [["Rb", "2a", 0, 0, 0], ["Li", "2c", 0, 0.5, 0.25], ["Zn", "2d", 0, 0.5, 0.75], ["Te", "4e", 0, 0, 0.3559]], "relaxed_in": "r²SCAN+rVV10", "starting_structure": "a calculated one, made by putting other elements into a structure from the Materials Project or the Crystallography Open Database and relaxing it with the learned potential PET-OMat"}, "ground_state": {"method": "r²SCAN+rVV10", "program": "dft", "energy_above_hull_meV_per_atom": 0, "magnetic_order": "none"}, "notes_on_the_results": {"notes": ["The valence band comes within 0.02 eV of its top at Γ too."]}, "run_times": {"this_property": ["r²SCAN+rVV10 single point with band energies, 3 runs (5 atoms, 75 k-points): from 7 s (bands at 1 k-point) to 12 s (bands at 190 k-points) on 4 vCPUs, summing to 28 s.", "r²SCAN+rVV10 single point with band energies, 4 runs (5 atoms, 75 k-points): from 8 s (bands at 247 k-points) to 9 s (bands at 320 k-points) on 16 vCPUs (Intel Xeon), summing to 33 s.", "BoltzTraP2, band interpolation and Boltzmann transport (5 atoms, 4 bands, 716 irreducible k-points): 30 s on 4 vCPUs (AMD EPYC).", "Together these used 13 vCPU-minutes."]}}